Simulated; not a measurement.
{"formula": "GeO2", "space_group": "P3_121", "property": "relaxed structure and ground state", "method": {"name": "r²SCAN", "program": "ABINIT 10.8.3", "in_general": "The crystal is relaxed with density functional theory in ABINIT, a plane-wave PAW code, using r²SCAN, a meta-GGA functional, with spin. DFT starts from a learned potential's guess (PET-MAD or PET-OMat) where that lies near the starting structure, and from the starting structure too where the guess goes far. A few collinear magnetic orders are tried wherever a moment survives, and the relaxation keeps the starting symmetry unless such an order lowers it. All this is at 0 K, for perfectly ordered crystals, without zero-point energy, spin–orbit coupling, a Hubbard U or long-range dispersion forces. ABINIT's PAW files are the JTH set, which was made with PBE.", "caveats": ["With this program's PAW files, the formation energies of some oxides, nitrides and fluorides lay 0.04 to 0.07 eV per atom from another program's in tests."]}, "structure": {"cell": {"a": 4.994, "c": 5.689}, "sites": [["Ge", "3a", 0.4504, 0, "1/3"], ["O", "6c", 0.0918, 0.6961, 0.4228]], "relaxed_in": "r²SCAN", "starting_structure": "a measured one from the Crystallography Open Database", "before_relaxation": {"space_group": "P3_121", "cell": {"a": 4.989, "c": 5.653}, "sites": [["Ge", "3a", 0.4512, 0, "1/3"], ["O", "6c", 0.0952, 0.6978, 0.4238]]}}, "values": {"volume_Å3_per_atom": 13.65, "density_g_per_cm3": 4.24, "formation_energy_eV_per_atom": -1.709, "band_gap_eV": 4.14, "least_direct_gap_eV": 4.19, "magnetic_order": "none"}, "measured": ["Measured at 298 K: a = 4.989 Å and c = 5.653 Å (Lignie et al., Journal of Applied Crystallography, 2012; COD 2300365). The relaxed volume is 0.8% larger. In the measured cell, the relaxed fractional coordinates put every atom within 0.02 Å of its measured place."], "notes_on_the_results": {"notes": ["Relaxed GeO₂: space group P3_121, 9 atoms in the primitive cell, 13.65 Å³ per atom, 4.24 g/cm³", "Neighbours: Ge has 4 O at 1.75 Å [GeO₄ tetrahedron, angles 106 to 113°]. O has 2 Ge at 1.75 Å (129° apart). The shortest Ge–Ge distance is 3.16 Å.", "Formation energy: −1.709 eV per atom, from Ge (space group Fd-3m) and O₂ molecules.", "Magnetism: no moments survive from a start with parallel spins.", "Band gap (r²SCAN): 4.14 eV, indirect, from K to Γ. The least direct gap is 4.19 eV, at Γ."]}, "run_times": {"this_calculation": ["ABINIT, r²SCAN single point, 2 runs (9 atoms): 65 s (180 k-points) and 80 s (4×4×4 k-mesh, spin-polarised, light settings) on 16 vCPUs (Intel Xeon).", "The learned potential PET-OMat, finite-difference Hessian to precondition DFT's relaxation (9 atoms): 10 s on 4 vCPUs (AMD EPYC).", "ABINIT, r²SCAN relaxation (9 atoms, 4×4×4 k-mesh, 3 steps): 1.8 min on 16 vCPUs (Intel Xeon).", "ABINIT, r²SCAN single point with band energies (9 atoms, 100 k-points, bands at 98 k-points): 1.7 min on 16 vCPUs (Intel Xeon).", "Together these used 95 vCPU-minutes."]}}